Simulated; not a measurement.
{"formula": "Ba2Cd2O2TeS", "space_group": "P3m1", "property": "electric field gradients and quadrupole couplings", "method": {"name": "r²SCAN+rVV10", "program": "dft", "known_error": "In our tests on 74 crystals, 83 quadrupole couplings of various elements lay typically 10% from the measured ones, and within 25% four times in five, though small ones can be far off."}, "notes": ["The gradients are for atoms at rest. Vzz is the tensor's principal value of largest size. A coupling is the size of eQVzz/h, for the isotope's tabulated quadrupole moment Q (Stone, IAEA, INDC(NDS)-0833, 2021). A site's number counts its element's sites in the structure's order.", "Spin–orbit coupling is left out, which can move the gradients at and beside Te. In our tests it moved some heavy elements' by next to nothing, and Bi's in Bi₂Se₃ by over half.", "The remaining notes are on the crystal's structure and ground state.", "The gap of an oxide of Zn, Cd, In or tetravalent Sn in r²SCAN+rVV10 is often half the real one.", "With spin–orbit coupling a gap in r²SCAN+rVV10 is usually too narrow, so it needn't be nearer the real one than the gap without."], "values": {"sites": {"Ba1": {"Vzz_1e21_V_per_m2": 17.8, "asymmetry": 0.0, "isotope": "137Ba", "quadrupole_coupling_size_MHz": 102, "highest_NQR_line_MHz": 50.8}, "Ba2": {"Vzz_1e21_V_per_m2": 14.4, "asymmetry": 0.0, "isotope": "137Ba", "quadrupole_coupling_size_MHz": 82.2, "highest_NQR_line_MHz": 41.1}, "Cd1": {"Vzz_1e21_V_per_m2": -9.33, "asymmetry": 0.0}, "Cd2": {"Vzz_1e21_V_per_m2": -9.82, "asymmetry": 0.0}, "O1": {"Vzz_1e21_V_per_m2": 6.6, "asymmetry": 0.0, "Vzz_axis": "along c (towards a neighbouring Cd)", "isotope": "17O", "quadrupole_coupling_size_MHz": 4.09, "highest_NQR_line_MHz": 1.23}, "O2": {"Vzz_1e21_V_per_m2": 7.37, "asymmetry": 0.0, "Vzz_axis": "along c (towards a neighbouring Cd)", "isotope": "17O", "quadrupole_coupling_size_MHz": 4.56, "highest_NQR_line_MHz": 1.37}, "Te": {"Vzz_1e21_V_per_m2": -0.9, "asymmetry": 0.0}, "S": {"Vzz_1e21_V_per_m2": -7.37, "asymmetry": 0.0, "isotope": "33S", "quadrupole_coupling_size_MHz": 12.4, "highest_NQR_line_MHz": 6.19}}}, "structure": {"cell": {"a": 4.328, "c": 12.614}, "sites": [["Ba", "1a", 0, 0, 0], ["Ba", "1b", "1/3", "2/3", 0.4692], ["Cd", "1c", "2/3", "1/3", 0.2499], ["Cd", "1c", "2/3", "1/3", 0.7817], ["O", "1c", "2/3", "1/3", 0.418], ["O", "1c", "2/3", "1/3", 0.9499], ["Te", "1a", 0, 0, 0.6834], ["S", "1b", "1/3", "2/3", 0.1865]], "relaxed_in": "r²SCAN+rVV10", "starting_structure": "a calculated one from the Open Quantum Materials Database"}, "ground_state": {"method": "r²SCAN+rVV10", "program": "dft", "energy_above_hull_meV_per_atom": 11, "magnetic_order": "none"}, "notes_on_the_results": {"notes": ["By Löwdin's projections, O1's p orbital along the axis of Vzz holds 1.63 electrons, and the two across it 1.73 each on average; O2's p orbital along the axis of Vzz holds 1.62 electrons, and the two across it 1.73 each on average. These counts move charge from anions to cations, so they compare only between sites with like neighbours, and to about 0.03 electron. In our tests an imbalance of under 0.2 electron followed the gradient poorly."]}, "run_times": {"this_property": ["r²SCAN+rVV10 single point with electric field gradients (8 atoms, 225 k-points): 13 s on 4 vCPUs (AMD EPYC).", "r²SCAN+rVV10 single point (8 atoms, 225 k-points): 37 s on 4 vCPUs (Intel Xeon).", "Together these used 3.3 vCPU-minutes."]}}